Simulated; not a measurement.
{"formula": "Cs3Pu4Cl12", "space_group": "Im-3", "property": "relaxed structure and formation energy", "method": {"name": "r²SCAN+U (U = 1 eV on Pu)", "program": "dft", "known_error": "On 18 oxides and halides of Np and Pu in our tests, each left out of the fit of its elements' energies, it missed measured formation enthalpies by 0.04 eV per atom on average, but, partly against estimated enthalpies, it put some halides 0.05 to 0.27 too low."}, "notes": ["A learned potential took the relaxation's first steps, and DFT finished it. No distortion of lower symmetry was looked for, except any that an order of spins or orbitals brings, so the crystal may be unstable against one.", "The values with spin–orbit coupling rest on a further run, with no atom moved and the spins started along c. All the others leave it out.", "The hull is built from a list of measured and predicted phases of these elements, in the same method. Most of those were relaxed by a learned potential and then loosely by DFT, which in a few left the potential's cell as it was.", "The energies of the metals with a U, and of O₂, F₂ and Cl₂, each have a shift that is fitted to measured formation enthalpies.", "The density takes Pu's mass number as 244.", "The states at the Fermi level are averaged over about 0.1 eV.", "The formation energy is relative to bcc Cs, Pu's fitted energy and Cl₂'s fitted energy.", "Our list of phases has no other structure of this formula, so none was compared.", "In our tests, r²SCAN+U put plutonium's dihalides, Pu₂Cl₅ and Pu₂Br₅ 40 to 110 meV per atom below mixtures of the metal and the trihalide. That is doubtful, since a study of the phase diagram of Pu and PuCl₃ found no lower chloride (Los Alamos report LADC-5728).", "The moments on plutonium are the spins alone, without the orbital moment, which opposes the spin and is usually as large or larger. The real moments on plutonium, and their order, may be quite different, and in many such metals they vanish. With five 5f electrons plutonium's real moment is about 1 μB at most, and with six it is zero, so a larger spin here doesn't mean a larger real moment.", "Plutonium has no stable isotope, so this crystal is radioactive.", "The formation energy isn't corrected for spin–orbit coupling.", "r²SCAN+U can choose the wrong magnetic order, or give one to a crystal that really has none."], "caution": "Some of these results are doubtful; see the notes after them.", "values": {"formation_energy_eV_per_atom": -2.348, "energy_above_hull_meV_per_atom": 0, "band_gap_eV": 0.0, "states_at_fermi_level_per_eV_per_atom": 0.63, "unenhanced_sommerfeld_coefficient_mJ_per_K2_per_mol_of_atoms": 1.49, "density_g_per_cm3": 4.25, "volume_Å3_per_atom": 37.05, "magnetic_order": "ferromagnetic", "kind_of_order_is_decided_in_this_method": true, "net_moment_μB_per_formula_unit": 23.0, "band_gap_with_spin_orbit_eV": 0.0, "states_at_fermi_level_with_spin_orbit_per_eV_per_atom": 0.82, "dimensions_of_bonding": 3, "is_polar": false, "nearest_neighbours_Å": {"Pu–Cl": 2.83, "Cs–Cl": 3.61}, "neighbours": {"Cs": "12 Cl (4 at 3.61, 4 at 3.82 and 4 at 4.32 Å) [CsCl₁₂ cuboctahedron]", "Pu": "6 Cl at 2.83 Å [PuCl₆ octahedron, angles 85 to 95°]", "Cl": "2 Pu at 2.83 Å (164° apart) and 3 Cs (1 at 3.61, 1 at 3.82 and 1 at 4.32 Å)"}, "lowest_mixture_of_other_formulas": [{"formula": "Cs3PuCl6", "space_group": "C2/c", "share_of_atoms": 0.526, "formation_energy_eV_per_atom": -2.399, "structure_is_by_analogy": true}, {"formula": "Pu2Cl5", "space_group": "C2/c", "share_of_atoms": 0.442, "formation_energy_eV_per_atom": -2.451, "structure_is_from": "OQMD"}, {"formula": "Pu", "share_of_atoms": 0.032}], "energy_above_that_mixture_meV_per_atom": -2}, "structure": {"cell": {"a": 11.208}, "sites": [["Cs", "6b", 0, 0.5, 0.5], ["Pu", "8c", 0.25, 0.25, 0.25], ["Cl", "24g", 0, 0.2374, 0.2826]], "relaxed_in": "r²SCAN+U (U = 1 eV on Pu)", "before_relaxation": {"source": "a calculated one from the Alexandria database", "space_group": "Im-3", "cell": {"a": 11.168}, "sites": [["Cs", "6b", 0, 0.5, 0.5], ["Pu", "8c", 0.25, 0.25, 0.25], ["Cl", "24g", 0, 0.2408, 0.2744]]}}, "notes_on_the_results": {"notes": ["Through its 6 Cl, Pu shares corners with 6 Pu (Pu–Cl–Pu 164°). That count leaves out Cs.", "The relaxed crystal is itself among the listed phases, one from Alexandria.", "The lowest calculated mixture of competing phases rests on the fitted energy of Pu, with which that metal's compounds can be off by 1 eV for each of its atoms. Alloys and other metal-rich compounds of Pu are left out in r²SCAN+U, and one of them might lower the mixture.", "An order of the f orbitals shifts atoms by up to 0.01 Å, which is averaged out in the structure that is given.", "Occupations of the f shells' natural orbitals, out of 1 for each spin, with U = 1 eV on Pu: Pu, majority 1.00, 0.99 × 4, 0.75, 0.03 and minority 0.02 × 3, 0.01 × 3, 0.00. These 5f orbitals are found without spin–orbit coupling, which would mix them, so the real states are combinations of them.", "The electrons with a U may settle in several states, and this is the lowest that a search found in this cell. The orbitals with a U have less symmetry than the starting structure, and the atoms were free to follow.", "Spin–orbit coupling's change in the states at the Fermi level is so large that it may come from a sharp peak in the density of states, and is then unreliable.", "The crystal comes out as a metal with its U, which suits insulators: a U favours moments, and an order of charges or orbitals that would open a gap can be missed."]}, "run_times": {"relaxation_and_ground_state": ["The learned potential PET-OMat, first guess at the structure, which DFT may not use (19 atoms): 10 s on 4 vCPUs (AMD EPYC).", "r²SCAN+U single point, 10 runs (19 atoms, spin-polarised): from 27 s (2×2×2 k-mesh, light settings) to 10 min (3×3×3 k-mesh) on 4 vCPUs, summing to 37 min.", "r²SCAN+U single point, 6 runs (spin-polarised, light settings): from 34 s (19 atoms, 45 k-points) to 11 min (38 atoms, 24 k-points) on 16 vCPUs (Intel Xeon), summing to 19 min.", "r²SCAN+U single point (76 atoms, 16 k-points, spin-polarised, light settings): 7.0 min on 32 vCPUs (Intel Xeon).", "r²SCAN+U search for the lowest filling of the orbitals, 3 runs (19 atoms, spin-polarised, light settings): from 29 s (4 k-points) to 7.6 min (2×2×2 k-mesh) on 4 vCPUs, summing to 14 min.", "r²SCAN+U relaxation, 5 runs (19 atoms, spin-polarised): from 4.6 min (5×5×5 k-mesh, 2 steps) to 27 min (4×4×4 k-mesh, 12 steps) on 16 vCPUs (Intel Xeon), summing to 60 min.", "r²SCAN+U relaxation (38 atoms, 90 k-points, spin-polarised, 7 steps): 2.8 h on 32 vCPUs (Intel Xeon).", "r²SCAN+U relaxation, with its SCF unconverged (38 atoms, 90 k-points, spin-polarised): 9.9 min on 32 vCPUs (Intel Xeon).", "r²SCAN+U single point with band energies, 2 runs (19 atoms, 180 k-points, spin-polarised): 3.7 min (bands at 10 k-points) and 5.4 min (bands at 102 k-points) on 16 vCPUs (Intel Xeon).", "r²SCAN+U single point with density of states (19 atoms, 3×3×3 k-mesh, 6×6×6 k-mesh for the density of states, spin-polarised): 1.9 min on 16 vCPUs (Intel Xeon).", "r²SCAN+U+SOC single point with density of states (19 atoms, 3×3×3 k-mesh, 6×6×6 k-mesh for the density of states): 47 min on 16 vCPUs (Intel Xeon).", "Together these used 138 vCPU-hours."]}}